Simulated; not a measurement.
{"series": "Capture at the levels of Bi_B in zinc-blende BAs", "what_changes": "the charge", "about": "These values are gathered from the members' own records, and the series may have further members that aren't given here. A pair of members is compared in the methods that have both. The methods disagree on it if two put it in opposite orders, each by more than any stated margin, and it's otherwise too close to tell if one is within that margin. Signs are counted likewise. A percentage is null where the mean size is within the margin. Agreement between methods doesn't show that they're right.", "quantities": [{"quantity": "the level above the valence band, in eV", "methods_and_checks": ["DFT, in supercells of 120 to 224 sites, with the screened hybrid HSE06, r²SCAN with 1/ε∞ of exact exchange (DD-r²SCAN), the middle-range hybrid HISS and plain r²SCAN. Each has its own band edges and its own curves, along the line between the two charges' minima. A small v is a vacancy. HSE06's levels passed their lab check, missing 55 measured ones, mostly in Si, Ge and GaN, by 0.13 eV on average (10% of the gap), while HISS's and r²SCAN's failed it. HSE06's differences within a host missed by 0.14 eV, nearly their own mean size, its only three in oxides were about 0.4 eV too shallow, and no gate oxide or silicon nitride was checked."], "members": [{"member": "(+2/+1)", "HSE06": 0.63, "DD-r²SCAN": 0.58, "HISS": 0.92, "r²SCAN": 0.26}, {"member": "(+1/0)", "note": "Its own record has further notes.", "HSE06": 1.08, "DD-r²SCAN": 1.09, "HISS": 1.37, "r²SCAN": 0.76}], "agreement": {"margin": 0.03, "all methods": {"on_each_member's_sign": {"disagree": 0}, "on_each_pair's_order": {"disagree": 0}}, "DD-r²SCAN against HSE06": {"on_each_member's_sign": {"disagree": 0}, "on_each_pair's_order": {"disagree": 0}, "mean_difference": -0.02, "mean_absolute_difference_as_percent_of_the_mean_size": 3.5, "mean_absolute_difference_in_changes_between_members_as_percent_of_their_mean_size": 13.3}, "HISS against HSE06": {"on_each_member's_sign": {"disagree": 0}, "on_each_pair's_order": {"disagree": 0}, "mean_difference": 0.29, "mean_absolute_difference_as_percent_of_the_mean_size": 33.9, "mean_absolute_difference_in_changes_between_members_as_percent_of_their_mean_size": 0.0}, "r²SCAN against HSE06": {"on_each_member's_sign": {"disagree": 0}, "on_each_pair's_order": {"disagree": 0}, "mean_difference": -0.345, "mean_absolute_difference_as_percent_of_the_mean_size": 40.4, "mean_absolute_difference_in_changes_between_members_as_percent_of_their_mean_size": 11.1}}}, {"quantity": "the mean of the two charges' relaxation energies, in eV", "methods_and_checks": ["DFT, in supercells of 120 to 224 sites, with the screened hybrid HSE06, r²SCAN with 1/ε∞ of exact exchange (DD-r²SCAN), the middle-range hybrid HISS and plain r²SCAN. Each has its own band edges and its own curves, along the line between the two charges' minima. A small v is a vacancy. These missed their lab check: 20 in HSE06, mostly in GaN, were too large by 0.17 eV on average (53% of their mean), as an offset and not a factor, though changes within a host were good to 28%."], "members": [{"member": "(+2/+1)", "HSE06": 0.08, "DD-r²SCAN": 0.09, "HISS": 0.09, "r²SCAN": 0.08}, {"member": "(+1/0)", "note": "Its own record has further notes.", "HSE06": 0.17, "DD-r²SCAN": 0.15, "HISS": 0.2, "r²SCAN": 0.09}], "agreement": {"margin": 0.03, "all methods": {"on_each_member's_sign": {"disagree": 0}, "on_each_pair's_order": {"agree": 0, "disagree": 0}}, "DD-r²SCAN against HSE06": {"on_each_member's_sign": {"disagree": 0}, "on_each_pair's_order": {"disagree": 0}, "mean_difference": -0.005, "mean_absolute_difference_as_percent_of_the_mean_size": 12.0, "mean_absolute_difference_in_changes_between_members_as_percent_of_their_mean_size": 33.3}, "HISS against HSE06": {"on_each_member's_sign": {"disagree": 0}, "on_each_pair's_order": {"disagree": 0}, "mean_difference": 0.02, "mean_absolute_difference_as_percent_of_the_mean_size": 16.0, "mean_absolute_difference_in_changes_between_members_as_percent_of_their_mean_size": 22.2}, "r²SCAN against HSE06": {"on_each_member's_sign": {"disagree": 0}, "on_each_pair's_order": {"agree": 0, "disagree": 0}, "mean_difference": -0.04, "mean_absolute_difference_as_percent_of_the_mean_size": 32.0, "mean_absolute_difference_in_changes_between_members_as_percent_of_their_mean_size": 88.9}}}, {"quantity": "the classical barrier to capturing a hole, in eV, where the level is in the gap and the curves give one under 2.5", "methods_and_checks": ["DFT, in supercells of 120 to 224 sites, with the screened hybrid HSE06, r²SCAN with 1/ε∞ of exact exchange (DD-r²SCAN), the middle-range hybrid HISS and plain r²SCAN. Each has its own band edges and its own curves, along the line between the two charges' minima. A small v is a vacancy. These missed their lab check: half of 16 in HSE06 were 0.12 to 2.3 eV where the measured activation energy is under 0.09, so a high one doesn't show that the real capture is slow."], "members": [{"member": "(+2/+1)"}, {"member": "(+1/0)", "note": "Its own record has further notes."}]}]}